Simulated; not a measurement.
{"formula": "SrCrN2", "space_group": "Cmce", "property": "relaxed structure and formation energy", "method": {"name": "r²SCAN", "program": "dft", "known_error": "On magnetic metals in our tests, it missed measured formation enthalpies by 0.08 eV per atom and volumes by 2% on average. Its competing phases and elements may have used one too. Put on one zero, their energies agreed within 0.13 meV per atom in nine of ten, but about one magnetic run in fifty ended in another state."}, "notes": ["A learned potential took the relaxation's first steps, and DFT finished it. No distortion of lower symmetry was looked for, except any that an order of spins or orbitals brings, so the crystal may be unstable against one.", "The hull is built from a list of measured and predicted phases of these elements, in the same method. Most of those were relaxed by a learned potential and then loosely by DFT, which in a few left the potential's cell as it was.", "In our tests the cohesive energies of 22 transition metals missed by 0.4 eV per atom on average, and a compound carries its elements' errors in proportion.", "A label such as N1 counts that element's sites, in the structure's order.", "The formation energy is relative to fcc Sr (ferromagnetic in r²SCAN, unlike the real metal; the moments lower that metal by about 8 meV per Sr atom), antiferromagnetic bcc Cr and N₂ molecules.", "r²SCAN can give a metal moments that are too large, or that the real one lacks, and can choose the wrong order."], "caution": "Some of these results are doubtful; see the notes after them.", "values": {"formation_energy_eV_per_atom": -0.945, "energy_above_hull_meV_per_atom": 92, "cohesive_energy_eV_per_atom": 4.66, "band_gap_eV": 0.0, "states_at_fermi_level_per_eV_per_atom": 0.14, "unenhanced_sommerfeld_coefficient_mJ_per_K2_per_mol_of_atoms": 0.34, "density_g_per_cm3": 4.77, "volume_Å3_per_atom": 14.59, "magnetic_order": "antiferromagnetic", "kind_of_order_is_decided_in_this_method": true, "net_moment_μB_per_formula_unit": 0.0, "dimensions_of_bonding": 3, "is_polar": false, "nearest_neighbours_Å": {"Cr–N": 1.78, "Sr–N": 2.55}, "neighbours": {"Sr": "8 N at 2.55 to 3.02 Å", "Cr": "4 N (2 at 1.78, 1 at 1.85 and 1 at 1.88 Å) and 1 Cr at 2.46 Å [CrN₄ tetrahedron, angles 98 to 119°]", "N1": "2 Cr at 1.78 Å (131° apart) and 4 Sr (2 at 2.81 and 2 at 3.02 Å)", "N2": "2 Cr at 1.85 and 1.88 Å (82° apart) and 4 Sr (1 at 2.55, 1 at 2.80 and 2 at 2.90 Å)"}, "shortest_distances_of_other_pairs_Å": {"Sr–Cr": 3.1, "Sr–Sr": 3.51}, "lowest_mixture_of_other_formulas": [{"formula": "Sr2CrN3", "space_group": "P-1", "share_of_atoms": 0.75, "formation_energy_eV_per_atom": -1.094}, {"formula": "CrN", "space_group": "Fm-3m", "share_of_atoms": 0.25, "formation_energy_eV_per_atom": -0.862, "structure_is_from": "the Materials Project"}], "energy_above_that_mixture_meV_per_atom": 92}, "structure": {"cell": {"a": 5.626, "b": 11.215, "c": 7.399}, "sites": [["Sr", "8f", 0, 0.1694, 0.0712], ["Cr", "8f", 0, 0.058, 0.6409], ["N", "8e", 0.25, 0.3763, 0.25], ["N", "8f", 0, 0.1072, 0.402]], "relaxed_in": "r²SCAN", "before_relaxation": {"source": "a guess, made by putting other elements into a structure that a learned potential had relaxed, and scaling its cell", "space_group": "Cmce", "cell": {"a": 5.728, "b": 11.067, "c": 7.48}, "sites": [["Sr", "8f", 0, 0.1606, 0.0578], ["Cr", "8f", 0, 0.0559, 0.6332], ["N", "8e", 0.25, 0.3961, 0.25], ["N", "8f", 0, 0.1145, 0.402]]}}, "notes_on_the_results": {"notes": ["The states at the Fermi level are averaged over about 0.1 eV. Its bands overlap so little that this average may be what gives it most of them, so they and the Sommerfeld coefficient are only rough.", "Through its 8 N, Sr shares faces with 6 Sr and 1 Cr, edges with 3 Cr, and corners with 4 Sr and 7 Cr. Through its 4 N, Cr shares a face with 1 Sr, edges with 3 Sr and 1 Cr, and corners with 7 Sr and 2 Cr (Cr–N–Cr 131°).", "Another structure of this formula, one from the Materials Project in space group P2_1/c, lies 9 meV per atom below the crystal. That structure has a formation energy of −0.954 eV per atom and 14.9 Å³ per atom, and is listed with 16 atoms in its primitive cell. On its own mesh of k-points, that structure's gap is 0.2 eV in r²SCAN (a full calculation may find another magnetic order, and a gap that differs by about 1 eV).", "It has no gap, as the valence and conduction bands overlap, by at least 0.11 eV.", "Its bands, in r²SCAN, touch or overlap only slightly, and that functional can close a real gap."]}, "run_times": {"relaxation_and_ground_state": ["The learned potential PET-OMat, first guess at the structure, which DFT may not use (16 atoms): 12 s on 4 vCPUs (AMD EPYC).", "r²SCAN single point, 2 runs (16 atoms): 14 s (48 k-points, spin-polarised) and 15 s (240 k-points, light settings) on 4 vCPUs (AMD EPYC).", "r²SCAN single point, 20 runs (spin-polarised): from 12 s (16 atoms, 192 k-points, light settings) to 38 s (32 atoms, 150 k-points, light settings) on 16 vCPUs (AMD EPYC), summing to 6.8 min.", "r²SCAN relaxation, 7 runs: from 21 s (16 atoms, 192 k-points, 8 steps) to 43 s (16 atoms, 192 k-points, spin-polarised, 7 steps) on 16 vCPUs (AMD EPYC), summing to 3.8 min.", "r²SCAN single point with band energies, 2 runs (32 atoms, 210 k-points, spin-polarised): 53 s (bands at 27 k-points) and 3.0 min (bands at 116 k-points) on 16 vCPUs (AMD EPYC).", "Together these used 3.9 vCPU-hours."]}}